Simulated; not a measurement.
{"series": "Responses to fields and strains: ZrO2 with 2 Gd on cation sites, 1 X on cation sites and 1 anion vacancy, in a cell of 32 formula units, stress-free", "what_changes": "the element X", "about": "These values are gathered from the members' own records, and the series may have further members that aren't given here. A pair of members is compared in the methods that have both. The methods disagree on it if two put it in opposite orders, each by more than any stated margin, and it's otherwise too close to tell if one is within that margin. Signs are counted likewise. A percentage is null where the mean size is within the margin. Agreement between methods doesn't show that they're right.", "quantities": [{"quantity": "the polar phase's mean static permittivity", "methods_and_checks": ["DFT, for one domain at 0 K, from structures that the learned potential PET-MAD proposed. Each functional has its own relaxations. Against measurements, the static permittivity of stress-free cells in r²SCAN+rVV10 had errors of −31 to +145% (8 values) in HfO2 and its alloys and −11 to +27% (6 values) in ZrO2 and its alloys."], "members": [{"member": "Si", "r²SCAN+rVV10": 27.5, "r²SCAN": 28.0, "PBEsol": 28.7, "LDA": 27.5, "HSE06": 26.4}, {"member": "Ge", "r²SCAN+rVV10": 27.3, "r²SCAN": 28.0, "PBEsol": 28.8, "LDA": 28.0, "HSE06": 26.9}, {"member": "Ce", "r²SCAN+rVV10": 26.3, "r²SCAN": 27.1, "PBEsol": 27.8, "LDA": 26.4, "HSE06": 26.1}, {"member": "Ti", "r²SCAN+rVV10": 27.5, "r²SCAN": 29.4, "PBEsol": 28.8, "LDA": 26.8, "HSE06": 27.2}], "agreement": {"margin": 0.3, "all methods": {"on_each_member's_sign": {"agree": 4, "disagree": 0}, "on_each_pair's_order": {"agree": 2, "disagree": 2, "too_close_to_tell": 2}}, "r²SCAN against r²SCAN+rVV10": {"on_each_member's_sign": {"agree": 4, "disagree": 0}, "on_each_pair's_order": {"agree": 3, "disagree": 0, "too_close_to_tell": 3}, "mean_difference": 0.975, "mean_absolute_difference_as_percent_of_the_mean_size": 3.6, "mean_absolute_difference_in_changes_between_members_as_percent_of_their_mean_size": 113.2}, "PBEsol against r²SCAN+rVV10": {"on_each_member's_sign": {"agree": 4, "disagree": 0}, "on_each_pair's_order": {"agree": 3, "disagree": 0, "too_close_to_tell": 3}, "mean_difference": 1.38, "mean_absolute_difference_as_percent_of_the_mean_size": 5.1, "mean_absolute_difference_in_changes_between_members_as_percent_of_their_mean_size": 28.9}, "LDA against r²SCAN+rVV10": {"on_each_member's_sign": {"agree": 4, "disagree": 0}, "on_each_pair's_order": {"agree": 3, "disagree": 0, "too_close_to_tell": 3}, "mean_difference": 0.025, "mean_absolute_difference_as_percent_of_the_mean_size": 1.4, "mean_absolute_difference_in_changes_between_members_as_percent_of_their_mean_size": 113.2}, "HSE06 against r²SCAN+rVV10": {"on_each_member's_sign": {"agree": 4, "disagree": 0}, "on_each_pair's_order": {"agree": 2, "disagree": 0, "too_close_to_tell": 4}, "mean_difference": -0.5, "mean_absolute_difference_as_percent_of_the_mean_size": 1.8, "mean_absolute_difference_in_changes_between_members_as_percent_of_their_mean_size": 73.7}}}, {"quantity": "the polar phase's e33, in C/m²", "methods_and_checks": ["DFT, for one domain at 0 K, from structures that the learned potential PET-MAD proposed. Each functional has its own relaxations. Signs are for an axis along the polarisation, as counted from the fluorite structure. This quantity wasn't checked against measurements in HfO2 or ZrO2."], "members": [{"member": "Si", "r²SCAN+rVV10": -0.79, "r²SCAN": -0.52, "PBEsol": -0.6, "LDA": -1.06, "HSE06": -0.53}, {"member": "Ge", "r²SCAN+rVV10": -1.19, "r²SCAN": -0.91, "PBEsol": -1.16, "LDA": -1.7, "HSE06": -0.76}, {"member": "Ce", "r²SCAN+rVV10": -1.51, "r²SCAN": -1.32, "PBEsol": -1.37, "LDA": -1.56, "HSE06": -1.21}, {"member": "Ti", "r²SCAN+rVV10": -1.45, "r²SCAN": -1.83, "PBEsol": -1.37, "LDA": -1.46, "HSE06": -1.82}], "agreement": {"margin": 0.015, "all methods": {"on_each_member's_sign": {"agree": 4, "disagree": 0}, "on_each_pair's_order": {"agree": 3, "disagree": 3}}, "r²SCAN against r²SCAN+rVV10": {"on_each_member's_sign": {"agree": 4, "disagree": 0}, "on_each_pair's_order": {"agree": 5, "disagree": 1}, "mean_difference": 0.09, "mean_absolute_difference_as_percent_of_the_mean_size": 22.7, "mean_absolute_difference_in_changes_between_members_as_percent_of_their_mean_size": 85.1}, "PBEsol against r²SCAN+rVV10": {"on_each_member's_sign": {"agree": 4, "disagree": 0}, "on_each_pair's_order": {"agree": 5, "disagree": 0, "too_close_to_tell": 1}, "mean_difference": 0.11, "mean_absolute_difference_as_percent_of_the_mean_size": 8.9, "mean_absolute_difference_in_changes_between_members_as_percent_of_their_mean_size": 22.3}, "LDA against r²SCAN+rVV10": {"on_each_member's_sign": {"agree": 4, "disagree": 0}, "on_each_pair's_order": {"agree": 4, "disagree": 2}, "mean_difference": -0.21, "mean_absolute_difference_as_percent_of_the_mean_size": 17.0, "mean_absolute_difference_in_changes_between_members_as_percent_of_their_mean_size": 71.1}, "HSE06 against r²SCAN+rVV10": {"on_each_member's_sign": {"agree": 4, "disagree": 0}, "on_each_pair's_order": {"agree": 5, "disagree": 1}, "mean_difference": 0.155, "mean_absolute_difference_as_percent_of_the_mean_size": 27.5, "mean_absolute_difference_in_changes_between_members_as_percent_of_their_mean_size": 100.8}}}, {"quantity": "the polar phase's d33 with its plane clamped, in pm/V", "methods_and_checks": ["DFT, for one domain at 0 K, from structures that the learned potential PET-MAD proposed. Each functional has its own relaxations. Signs are for an axis along the polarisation, as counted from the fluorite structure. This quantity wasn't checked against measurements in HfO2 or ZrO2."], "members": [{"member": "Si", "r²SCAN+rVV10": -1.87, "r²SCAN": -1.05, "PBEsol": -1.28, "LDA": -2.61, "HSE06": -1.07}, {"member": "Ge", "r²SCAN+rVV10": -3.08, "r²SCAN": -2.3, "PBEsol": -3.17, "LDA": -4.75, "HSE06": -1.84}, {"member": "Ce", "r²SCAN+rVV10": -4.17, "r²SCAN": -3.62, "PBEsol": -3.89, "LDA": -4.23, "HSE06": -3.17}, {"member": "Ti", "note": "Its own record lists a doubt. The polar phase's softest strain has a modulus of 71 GPa in r²SCAN+rVV10, 52 GPa in r²SCAN, 67 GPa in PBEsol, 74 GPa in LDA and 41 GPa in HSE06, so the constants d that involve it are uncertain.", "r²SCAN+rVV10": -3.91, "r²SCAN": -5.36, "PBEsol": -3.81, "LDA": -3.87, "HSE06": -5.56}], "agreement": {"margin": 0.05, "all methods": {"on_each_member's_sign": {"agree": 4, "disagree": 0}, "on_each_pair's_order": {"agree": 3, "disagree": 3}}, "r²SCAN against r²SCAN+rVV10": {"on_each_member's_sign": {"agree": 4, "disagree": 0}, "on_each_pair's_order": {"agree": 5, "disagree": 1}, "mean_difference": 0.175, "mean_absolute_difference_as_percent_of_the_mean_size": 27.6, "mean_absolute_difference_in_changes_between_members_as_percent_of_their_mean_size": 91.1}, "PBEsol against r²SCAN+rVV10": {"on_each_member's_sign": {"agree": 4, "disagree": 0}, "on_each_pair's_order": {"agree": 6, "disagree": 0}, "mean_difference": 0.22, "mean_absolute_difference_as_percent_of_the_mean_size": 8.1, "mean_absolute_difference_in_changes_between_members_as_percent_of_their_mean_size": 28.7}, "LDA against r²SCAN+rVV10": {"on_each_member's_sign": {"agree": 4, "disagree": 0}, "on_each_pair's_order": {"agree": 4, "disagree": 2}, "mean_difference": -0.608, "mean_absolute_difference_as_percent_of_the_mean_size": 19.3, "mean_absolute_difference_in_changes_between_members_as_percent_of_their_mean_size": 75.2}, "HSE06 against r²SCAN+rVV10": {"on_each_member's_sign": {"agree": 4, "disagree": 0}, "on_each_pair's_order": {"agree": 5, "disagree": 1}, "mean_difference": 0.348, "mean_absolute_difference_as_percent_of_the_mean_size": 36.0, "mean_absolute_difference_in_changes_between_members_as_percent_of_their_mean_size": 114.7}}}, {"quantity": "the tetragonal phase's mean static permittivity", "methods_and_checks": ["DFT, for one domain at 0 K, from structures that the learned potential PET-MAD proposed. Each functional has its own relaxations. Against measurements, the static permittivity of stress-free cells in r²SCAN+rVV10 had errors of −31 to +145% (8 values) in HfO2 and its alloys and −11 to +27% (6 values) in ZrO2 and its alloys."], "members": [{"member": "Si", "r²SCAN+rVV10": 34.0, "r²SCAN": 36.6, "PBEsol": 36.2, "LDA": 32.5, "HSE06": 35.3}, {"member": "Ge", "r²SCAN+rVV10": 34.6, "r²SCAN": 37.4, "PBEsol": 37.0, "LDA": 32.9, "HSE06": 36.0}, {"member": "Ce", "r²SCAN+rVV10": 40.0, "r²SCAN": 45.0, "PBEsol": 43.1, "LDA": 36.0, "HSE06": 44.5}, {"member": "Ti", "r²SCAN+rVV10": 37.9, "r²SCAN": 41.2, "PBEsol": 40.6, "LDA": 35.7, "HSE06": 39.4}], "agreement": {"margin": 0.4, "all methods": {"on_each_member's_sign": {"agree": 4, "disagree": 0}, "on_each_pair's_order": {"agree": 4, "disagree": 0, "too_close_to_tell": 2}}, "r²SCAN against r²SCAN+rVV10": {"on_each_member's_sign": {"agree": 4, "disagree": 0}, "on_each_pair's_order": {"agree": 6, "disagree": 0}, "mean_difference": 3.43, "mean_absolute_difference_as_percent_of_the_mean_size": 9.4, "mean_absolute_difference_in_changes_between_members_as_percent_of_their_mean_size": 36.2}, "PBEsol against r²SCAN+rVV10": {"on_each_member's_sign": {"agree": 4, "disagree": 0}, "on_each_pair's_order": {"agree": 6, "disagree": 0}, "mean_difference": 2.6, "mean_absolute_difference_as_percent_of_the_mean_size": 7.1, "mean_absolute_difference_in_changes_between_members_as_percent_of_their_mean_size": 14.1}, "LDA against r²SCAN+rVV10": {"on_each_member's_sign": {"agree": 4, "disagree": 0}, "on_each_pair's_order": {"agree": 4, "disagree": 0, "too_close_to_tell": 2}, "mean_difference": -2.35, "mean_absolute_difference_as_percent_of_the_mean_size": 6.4, "mean_absolute_difference_in_changes_between_members_as_percent_of_their_mean_size": 37.6}, "HSE06 against r²SCAN+rVV10": {"on_each_member's_sign": {"agree": 4, "disagree": 0}, "on_each_pair's_order": {"agree": 6, "disagree": 0}, "mean_difference": 2.17, "mean_absolute_difference_as_percent_of_the_mean_size": 5.9, "mean_absolute_difference_in_changes_between_members_as_percent_of_their_mean_size": 45.5}}}, {"quantity": "the monoclinic phase's mean static permittivity", "methods_and_checks": ["DFT, for one domain at 0 K, from structures that the learned potential PET-MAD proposed. Each functional has its own relaxations. Against measurements, the static permittivity of stress-free cells in r²SCAN+rVV10 had errors of −31 to +145% (8 values) in HfO2 and its alloys and −11 to +27% (6 values) in ZrO2 and its alloys."], "members": [{"member": "Si", "r²SCAN+rVV10": 19.6, "r²SCAN": 20.0, "PBEsol": 20.5, "LDA": 19.3, "HSE06": 19.3}, {"member": "Ge", "r²SCAN+rVV10": 19.5, "r²SCAN": 20.0, "PBEsol": 20.4, "LDA": 19.2, "HSE06": 19.4}, {"member": "Ce", "r²SCAN+rVV10": 20.5, "r²SCAN": 20.9, "PBEsol": 21.3, "LDA": 20.1, "HSE06": 20.1}, {"member": "Ti", "r²SCAN+rVV10": 19.9, "r²SCAN": 20.3, "PBEsol": 20.8, "LDA": 19.6, "HSE06": 19.6}], "agreement": {"margin": 0.2, "all methods": {"on_each_member's_sign": {"agree": 4, "disagree": 0}, "on_each_pair's_order": {"agree": 4, "disagree": 0, "too_close_to_tell": 2}}, "r²SCAN against r²SCAN+rVV10": {"on_each_member's_sign": {"agree": 4, "disagree": 0}, "on_each_pair's_order": {"agree": 5, "disagree": 0, "too_close_to_tell": 1}, "mean_difference": 0.425, "mean_absolute_difference_as_percent_of_the_mean_size": 2.1, "mean_absolute_difference_in_changes_between_members_as_percent_of_their_mean_size": 9.1}, "PBEsol against r²SCAN+rVV10": {"on_each_member's_sign": {"agree": 4, "disagree": 0}, "on_each_pair's_order": {"agree": 5, "disagree": 0, "too_close_to_tell": 1}, "mean_difference": 0.875, "mean_absolute_difference_as_percent_of_the_mean_size": 4.4, "mean_absolute_difference_in_changes_between_members_as_percent_of_their_mean_size": 9.1}, "LDA against r²SCAN+rVV10": {"on_each_member's_sign": {"agree": 4, "disagree": 0}, "on_each_pair's_order": {"agree": 5, "disagree": 0, "too_close_to_tell": 1}, "mean_difference": -0.325, "mean_absolute_difference_as_percent_of_the_mean_size": 1.6, "mean_absolute_difference_in_changes_between_members_as_percent_of_their_mean_size": 9.1}, "HSE06 against r²SCAN+rVV10": {"on_each_member's_sign": {"agree": 4, "disagree": 0}, "on_each_pair's_order": {"agree": 4, "disagree": 0, "too_close_to_tell": 2}, "mean_difference": -0.275, "mean_absolute_difference_as_percent_of_the_mean_size": 1.4, "mean_absolute_difference_in_changes_between_members_as_percent_of_their_mean_size": 27.3}}}]}